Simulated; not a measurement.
{"material": "amorphous SiO₂/largely crystalline HfO₂ with an oxide layer of Zr, at 10.9×10¹⁴ cations/cm²", "family": "thinner and thicker dipole layers between amorphous silica and largely crystalline hafnia", "design": {"dopant": "Zr", "codopant": null, "share": 50, "cations": 12}, "added_cations_1e14_per_cm2": {"Zr": 10.88}, "method": "Learned potentials made this structure. NEP89 quenched the two films, and PET-MAD relaxed them, and then, with every mass set to 25 u, melted the middle of the stack at 5000 K, held it at 3200 K for 4.5 ps, cooled it to 1400 K in 9 ps and then to 100 K, and relaxed it. r²SCAN at 500 eV (PAW, Γ point, dipole correction) then relaxed it for up to 12 steps, towards 0.12 eV/Å. Atoms tagged 0 stayed where the potentials put them, and those tagged 2 moved as one body. The undoped stacks' and crystalline oxides' values were calculated beforehand in the DFT code, with the same PAW files. A threshold shift is the vacuum step of a blank, which is the same stack with a layer of HfO₂, less this stack's. The blank's layer has as many cations as this one. What HSE06 adds to the blank is taken from a blank with eight. No cell was tested for whether bonds still join the silica to the hafnia.", "check_against_measurements": "At this dose the method failed its check. With La, Al and Y, mean shifts from the blank were 0.37 V off, where predicting no shift gives 0.29, though the three came out in the measured order. From the stack with no layer, which wasn't the check's zero, they were 0.20 V off. The measured values were interpolated or scaled from other doses, and the other elements and quantities are unchecked at this one. No measured shift was compared for Zr.", "limits": "There is no silicon channel, gate metal or fixed charge, and the layer was put at the interface by hand. The potentials have no explicit long-range electrostatics. PET-MAD's energies favour large dipoles more than r²SCAN's do, so it probably exaggerates differences between layers. The slab's free faces can set its gap. The melt's height is fixed by an assumed volume for each oxide, which the added thickness mostly repeats.", "note": "This is one small glass. Its step scatters from glass to glass by 0.6 to 1.2 V, depending on the layer, so only the mean of many is a prediction. A state's shares are as the DFT code divides it among the atoms, and another division would give other shares.", "zero_of_the_shifts": "The blank only adds HfO₂ to HfO₂, which should shift nothing, yet its vacuum step lies 0.41 ± 0.05 V from that of the stack with no layer, for an unknown cause. So the zero of these shifts is unsure by about that much, and those from the blank were mostly more negative than the measured ones. This layer's mean shift is negative from the blank and positive from the stack with no layer, so the calculation doesn't show which way it moves a threshold.", "threshold_shift_of_all_cells_V": {"mean": -0.118, "standard_error": 0.066, "cells": 128, "mean_from_the_stack_with_no_layer": 0.292}, "r2SCAN": {"vacuum_step_hafnia_less_silica_eV": -1.98, "slab_gap_eV": 4.127, "highest_filled_state_shares": {"O": 0.94, "Si": 0.0, "Hf": 0.01, "Zr": 0.05}, "lowest_empty_state_shares": {"O": 0.38, "Si": 0.01, "Hf": 0.15, "Zr": 0.46}, "threshold_shift_V": 0.542, "largest_force_left_eV_per_angstrom": 0.114, "dopants": {"Zr": {"effective_coordination_number": 5.49, "oxygen_bond_angstrom": 2.091, "share_of_its_oxygens_on_Si": 0.35, "share_of_its_oxygens_on_Hf": 0.5}}, "Si_O_Si_bridges": 41, "oxygens_on_one_Si": 14, "O_O_bonds": 0}, "structure_from_the_learned_potentials": {"cell_angstrom": [10.5, 10.5, 30.0], "elements": "O Si Si O O Si Si O O Si O O O O O O Si Si O O O O O Si O O O O O Si O O Si Si Si O O O O O Si O Si O O Si O Si O O O O O O Si Si Si O Si O Si O O O O O Si Si Si O O O O O Hf O O O O O Hf O Hf O Hf O O O O Hf O O O O O Hf O Hf Hf O Hf O O Hf Hf O O O O Hf O O Hf O O Hf Hf O Hf Hf O Hf Hf O O O Hf O O O O Hf O Hf O O Hf Hf O O O O O O O Zr O O O Zr O Zr O O O O Zr O O Zr O O O Zr O Zr Zr O O O O O Zr O Zr O O Zr O Zr", "tags": "100010010110110111110011000011111010011100101100100110011100101100100111222212212121221211222221122221211212112212211212111111212112211222111111111111111111111111111111111111111111", "positions_angstrom": [[0.712, 3.95, 10.362], [0.858, 0.258, 6.415], [0.683, 7.931, 6.067], [0.767, 7.976, 7.697], [7.218, 2.101, 12.859], [5.648, 7.048, 6.322], [1.409, 3.101, 6.48], [6.966, 5.886, 11.079], [6.904, 7.275, 5.269], [3.06, 1.682, 14.452], [8.292, 8.1, 10.884], [8.52, 2.298, 7.943], [6.682, 4.095, 15.193], [3.072, 0.183, 15.089], [2.857, 6.079, 7.787], [4.278, 0.479, 10.534], [1.714, 8.913, 11.616], [8.596, 1.716, 12.043], [9.729, 5.95, 11.144], [2.166, 10.385, 12.091], [10.346, 3.455, 6.222], [1.143, 9.414, 5.533], [1.14, 5.21, 12.762], [9.398, 9.291, 10.981], [4.306, 6.373, 5.666], [8.108, 4.556, 6.721], [7.948, 8.412, 7.354], [8.141, 2.042, 5.469], [6.301, 10.278, 11.845], [7.661, 2.584, 9.329], [8.604, 2.636, 10.675], [1.839, 6.223, 10.324], [5.426, 6.325, 11.327], [8.178, 8.204, 5.733], [5.858, 0.182, 10.367], [1.36, 10.481, 7.938], [1.685, 6.778, 5.539], [2.234, 1.94, 10.513], [6.215, 9.476, 9.325], [0.123, 8.765, 11.914], [8.206, 0.493, 6.023], [6.148, 6.028, 7.47], [7.159, 8.011, 17.465], [6.993, 0.261, 7.118], [8.864, 4.851, 17.662], [3.113, 1.036, 11.497], [1.627, 2.932, 8.067], [8.802, 3.104, 6.546], [9.97, 9.502, 9.478], [5.395, 8.51, 7.051], [6.852, 3.969, 8.972], [8.794, 0.18, 11.503], [1.944, 8.868, 9.99], [9.749, 0.4, 6.537], [2.838, 5.842, 6.193], [1.956, 3.228, 9.614], [8.359, 6.508, 10.507], [4.519, 6.466, 9.96], [6.639, 9.308, 7.786], [1.596, 1.596, 5.847], [0.735, 5.346, 11.192], [2.412, 4.269, 5.907], [5.478, 7.713, 12.214], [6.546, 1.484, 9.703], [9.667, 7.594, 5.544], [8.064, 9.692, 5.028], [3.134, 5.803, 9.391], [0.899, 9.18, 8.788], [7.376, 5.182, 8.038], [8.368, 6.12, 8.927], [0.129, 10.121, 15.305], [3.264, 4.195, 9.594], [4.578, 6.575, 23.16], [4.248, 8.324, 24.971], [3.099, 10.075, 24.546], [7.057, 4.825, 24.925], [1.661, 2.46, 14.838], [9.501, 8.328, 24.969], [7.099, 10.078, 22.966], [0.389, 6.564, 19.325], [0.436, 1.325, 23.439], [8.421, 4.874, 20.535], [5.692, 4.824, 23.447], [8.51, 8.286, 21.104], [3.102, 3.074, 24.543], [1.804, 4.83, 24.921], [7.709, 7.021, 16.29], [7.105, 6.569, 22.964], [3.271, 1.367, 20.991], [7.429, 10.082, 20.945], [4.575, 3.075, 23.152], [4.574, 10.078, 23.161], [9.826, 6.578, 23.156], [1.803, 1.325, 24.912], [9.5, 4.83, 24.972], [2.166, 10.083, 20.841], [3.188, 4.85, 20.818], [8.355, 6.575, 24.549], [5.69, 1.327, 23.45], [9.498, 1.321, 24.967], [8.354, 3.076, 24.554], [3.068, 6.877, 19.003], [1.85, 3.079, 22.959], [2.037, 3.078, 20.816], [2.584, 6.546, 16.966], [7.106, 3.076, 22.967], [0.551, 3.067, 19.356], [9.826, 3.079, 23.163], [0.759, 1.315, 21.272], [9.948, 1.317, 19.606], [9.82, 10.075, 23.15], [7.059, 8.325, 24.917], [7.26, 3.029, 20.801], [1.85, 10.072, 22.958], [1.854, 6.574, 22.959], [4.743, 1.245, 19.521], [4.61, 4.756, 19.409], [4.244, 1.33, 24.971], [4.674, 8.353, 19.622], [3.102, 6.574, 24.547], [3.305, 2.956, 18.994], [2.87, 3.214, 16.964], [1.944, 6.608, 20.792], [1.504, 4.68, 16.849], [8.218, 2.354, 18.975], [2.11, 1.376, 17.295], [0.441, 4.829, 23.444], [4.029, 4.944, 17.456], [1.807, 8.327, 24.916], [7.758, 9.415, 16.839], [0.716, 8.362, 21.205], [8.353, 10.074, 24.547], [7.056, 1.329, 24.926], [7.19, 6.602, 20.819], [5.946, 8.299, 21.304], [4.246, 4.821, 24.966], [0.44, 8.329, 23.441], [5.688, 8.326, 23.447], [8.565, 1.359, 21.203], [6.032, 10.074, 19.513], [5.53, 0.879, 17.367], [5.653, 6.49, 19.493], [5.97, 1.362, 21.267], [3.238, 8.3, 21.099], [2.52, 7.867, 12.525], [10.103, 1.731, 15.135], [2.842, 8.672, 16.819], [8.672, 10.191, 19.266], [9.442, 6.249, 14.579], [7.73, 0.849, 17.516], [4.599, 5.435, 12.408], [4.604, 9.794, 16.155], [3.591, 1.781, 12.896], [3.003, 5.912, 15.037], [8.249, 8.832, 14.051], [4.953, 8.263, 14.732], [6.436, 9.147, 13.431], [5.785, 3.098, 19.37], [9.88, 3.804, 15.28], [3.876, 6.926, 13.558], [9.738, 1.864, 13.192], [0.792, 10.128, 19.273], [6.016, 4.788, 21.326], [1.257, 10.098, 17.036], [5.808, 0.189, 14.692], [8.274, 5.042, 15.801], [9.953, 4.774, 19.251], [0.865, 7.023, 15.842], [7.974, 1.682, 15.653], [9.886, 1.116, 17.359], [0.728, 4.829, 21.278], [10.237, 8.623, 17.471], [0.773, 5.265, 14.747], [5.537, 8.284, 17.559], [6.296, 2.251, 14.58], [4.15, 2.595, 15.32], [3.52, 10.05, 19.218], [9.871, 8.437, 19.486], [7.911, 7.519, 18.844], [9.505, 8.206, 15.507]]}, "structure_after_r2SCAN": {"cell_angstrom": [10.5, 10.5, 30.0], "elements": "O Si Si O O Si Si O O Si O O O O O O Si Si O O O O O Si O O O O O Si O O Si Si Si O O O O O Si O Si O O Si O Si O O O O O O Si Si Si O Si O Si O O O O O Si Si Si O O O O O Hf O O O O O Hf O Hf O Hf O O O O Hf O O O O O Hf O Hf Hf O Hf O O Hf Hf O O O O Hf O O Hf O O Hf Hf O Hf Hf O Hf Hf O O O Hf O O O O Hf O Hf O O Hf Hf O O O O O O O Zr O O O Zr O Zr O O O O Zr O O Zr O O O Zr O Zr Zr O O O O O Zr O Zr O O Zr O Zr", "tags": "100010010110110111110011000011111010011100101100100110011100101100100111222212212121221211222221122221211212112212211212111111212112211222111111111111111111111111111111111111111111", "positions_angstrom": [[0.633, 4.002, 10.235], [0.858, 0.258, 6.415], [0.683, 7.931, 6.067], [0.767, 7.976, 7.697], [7.303, 2.102, 12.844], [5.648, 7.048, 6.322], [1.409, 3.101, 6.48], [7.019, 5.848, 11.076], [6.904, 7.275, 5.269], [3.186, 1.769, 14.258], [8.278, 8.103, 10.869], [8.52, 2.298, 7.943], [6.798, 4.143, 15.082], [3.178, 0.259, 14.894], [2.857, 6.079, 7.787], [4.188, 0.558, 10.306], [1.733, 8.909, 11.602], [8.611, 1.722, 11.945], [9.769, 6.019, 11.12], [2.274, 10.35, 12.068], [10.346, 3.455, 6.222], [1.143, 9.414, 5.533], [1.271, 5.161, 12.585], [9.39, 9.294, 10.975], [4.306, 6.373, 5.666], [8.108, 4.556, 6.721], [7.948, 8.412, 7.354], [8.141, 2.042, 5.469], [6.14, 10.38, 11.758], [7.64, 2.584, 9.289], [8.595, 2.642, 10.6], [1.849, 6.257, 10.232], [5.469, 6.28, 11.25], [8.178, 8.204, 5.733], [5.771, 0.23, 10.257], [1.36, 10.481, 7.938], [1.685, 6.778, 5.539], [2.058, 1.914, 10.5], [6.195, 9.476, 9.312], [0.136, 8.823, 11.924], [8.206, 0.493, 6.023], [6.148, 6.028, 7.47], [7.551, 8.166, 17.084], [6.993, 0.261, 7.118], [9.18, 5.122, 17.257], [3.08, 1.048, 11.366], [1.627, 2.932, 8.067], [8.802, 3.104, 6.546], [9.971, 9.489, 9.479], [5.395, 8.51, 7.051], [6.852, 3.969, 8.972], [8.701, 0.161, 11.443], [1.945, 8.866, 9.983], [9.749, 0.4, 6.537], [2.838, 5.842, 6.193], [1.899, 3.223, 9.604], [8.381, 6.516, 10.484], [4.561, 6.392, 9.895], [6.639, 9.308, 7.786], [1.596, 1.596, 5.847], [0.751, 5.375, 11.073], [2.412, 4.269, 5.907], [5.497, 7.71, 12.059], [6.507, 1.505, 9.621], [9.667, 7.594, 5.544], [8.064, 9.692, 5.028], [3.15, 5.767, 9.362], [0.899, 9.18, 8.788], [7.376, 5.182, 8.038], [8.378, 6.123, 8.91], [0.352, 10.237, 14.856], [3.229, 4.162, 9.639], [5.101, 6.762, 22.672], [4.771, 8.512, 24.483], [3.622, 10.262, 24.057], [7.58, 5.012, 24.437], [1.82, 2.559, 14.738], [10.024, 8.515, 24.48], [7.623, 10.266, 22.477], [1.093, 6.742, 18.646], [0.959, 1.512, 22.951], [8.992, 5.071, 19.974], [6.216, 5.012, 22.958], [9.047, 8.438, 20.658], [3.626, 3.262, 24.055], [2.328, 5.018, 24.433], [7.846, 7.124, 15.902], [7.628, 6.756, 22.475], [3.781, 1.53, 20.555], [7.984, 10.273, 20.477], [5.099, 3.262, 22.664], [5.097, 10.265, 22.672], [10.35, 6.766, 22.667], [2.326, 1.512, 24.423], [10.023, 5.018, 24.484], [2.708, 10.262, 20.374], [3.73, 5.015, 20.426], [8.879, 6.763, 24.06], [6.214, 1.514, 22.962], [10.021, 1.508, 24.479], [8.877, 3.263, 24.065], [3.671, 7.013, 18.683], [2.373, 3.266, 22.471], [2.551, 3.251, 20.37], [2.65, 6.682, 16.797], [7.629, 3.263, 22.479], [1.076, 3.217, 18.9], [10.349, 3.266, 22.675], [1.288, 1.484, 20.803], [10.491, 1.476, 19.142], [10.343, 10.262, 22.662], [7.582, 8.512, 24.429], [7.8, 3.246, 20.3], [2.373, 10.26, 22.47], [2.378, 6.762, 22.47], [5.238, 1.496, 19.071], [5.064, 4.956, 18.936], [4.768, 1.517, 24.483], [5.128, 8.425, 19.225], [3.625, 6.761, 24.058], [3.81, 3.138, 18.641], [3.035, 3.339, 16.698], [2.46, 6.762, 20.367], [1.536, 4.772, 16.761], [8.737, 2.496, 18.515], [2.637, 1.443, 17.138], [0.964, 5.016, 22.956], [4.157, 5.103, 17.114], [2.33, 8.514, 24.427], [8.226, 9.517, 16.443], [1.222, 8.469, 20.73], [8.877, 10.262, 24.059], [7.579, 1.517, 24.438], [7.768, 6.736, 20.319], [6.479, 8.559, 20.765], [4.77, 5.008, 24.478], [0.963, 8.516, 22.952], [6.211, 8.514, 22.959], [9.097, 1.551, 20.745], [6.79, 10.532, 18.873], [5.917, 1.18, 16.864], [6.216, 6.62, 18.997], [6.473, 1.568, 20.797], [3.738, 8.481, 20.718], [2.504, 7.824, 12.498], [10.236, 1.845, 14.829], [3.093, 8.732, 16.582], [9.266, 10.331, 18.862], [9.629, 6.36, 14.25], [8.044, 0.892, 17.307], [4.656, 5.423, 12.362], [4.801, 9.871, 15.936], [3.614, 1.856, 12.696], [3.062, 5.856, 14.894], [8.386, 8.896, 13.732], [5.069, 8.293, 14.568], [6.53, 9.142, 13.198], [6.306, 3.328, 18.876], [9.998, 3.9, 14.963], [3.952, 6.934, 13.473], [9.9, 1.919, 12.894], [1.323, 10.251, 18.847], [6.57, 4.974, 20.858], [1.571, 10.299, 16.549], [5.936, 0.168, 14.463], [8.417, 5.178, 15.449], [10.552, 4.943, 18.578], [1.067, 7.163, 15.49], [8.242, 1.723, 15.445], [10.403, 1.242, 16.958], [1.236, 5.046, 20.758], [10.655, 8.815, 17.044], [0.91, 5.35, 14.517], [5.958, 8.553, 17.243], [6.438, 2.251, 14.617], [4.296, 2.675, 15.086], [4.176, 10.196, 18.825], [10.395, 8.595, 19.028], [8.402, 7.719, 18.413], [9.779, 8.389, 15.084]]}, "run_times": ["melt and quench of 2 cells with the learned potential PET-MAD, 64 runs (180 atoms): 3,702 to 5,894 s each on 4 vCPUs (AMD EPYC, Intel Xeon).", "r²SCAN relaxation, 128 runs (180 atoms): 91 to 1,520 s each on 16 vCPUs (AMD EPYC, Intel Xeon).", "HSE06 single point, 4 runs (180 atoms): 464 to 622 s each on 16 vCPUs (AMD EPYC)."]}